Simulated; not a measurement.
{"formula": "SrMnZrN3", "space_group": "P2_1/m", "property": "electric field gradients and quadrupole couplings", "method": {"name": "r²SCAN", "program": "dft", "known_error": "In our tests on 74 crystals, none a known magnet or with a U, 83 quadrupole couplings lay typically 10% from the measured ones, but small ones can be far off, and in four salts with nearly degenerate d orbitals Fe's Mössbauer splittings were mostly 1.6 to 3 times too large."}, "notes": ["The gradients are for atoms at rest. Vzz is the tensor's principal value of largest size. A coupling is the size of eQVzz/h, for the isotope's tabulated quadrupole moment Q (Stone, IAEA, INDC(NDS)-0833, 2021). A site's number counts its element's sites in the structure's order.", "The gradients are those of the magnetic state, whose order, uneven filling of the orbitals or slight distortion can give a site a gradient or an asymmetry that the structure's symmetry forbids. Where it makes a site's atoms differ, the largest is given. An NQR line leaves out the hyperfine field of that order, which would split it.", "The remaining notes are on the crystal's structure and ground state.", "r²SCAN can choose the wrong magnetic order, or give one to a crystal that really has none."], "caution": "The crystal's structure or ground state is in some doubt; see the notes after the results.", "structure": {"cell": {"a": 7.063, "b": 3.457, "c": 7.799, "beta": 103.68}, "sites": [["Sr", "2e", 0.1831, 0.25, 0.1943], ["Mn", "2e", 0.0874, 0.25, 0.6041], ["Zr", "2e", 0.6532, 0.25, 0.1405], ["N", "2e", 0.1306, 0.25, 0.8536], ["N", "2e", 0.5574, 0.25, 0.8638], ["N", "2e", 0.8343, 0.25, 0.4409]], "relaxed_in": "r²SCAN", "starting_structure": "a calculated one from the Alexandria database"}, "values": {"sites": {"Sr": {"Vzz_1e21_V_per_m2": -6.8, "asymmetry": 0.58, "isotope": "87Sr", "quadrupole_coupling_size_MHz": 50.1, "highest_NQR_line_MHz": 8.12}, "Mn": {"Vzz_1e21_V_per_m2": 6.22, "asymmetry": 0.08, "Vzz_axis": "at 67° to its shortest bond (to N)", "isotope": "55Mn", "quadrupole_coupling_size_MHz": 49.6, "highest_NQR_line_MHz": 14.9}, "Zr": {"Vzz_1e21_V_per_m2": 7.25, "asymmetry": 0.01, "isotope": "91Zr", "quadrupole_coupling_size_MHz": 30.9, "highest_NQR_line_MHz": 9.26}, "N1": {"Vzz_1e21_V_per_m2": 1.93, "asymmetry": 0.29, "isotope": "14N", "quadrupole_coupling_size_MHz": 0.954, "highest_NQR_line_MHz": 0.785}, "N2": {"Vzz_1e21_V_per_m2": -0.52, "asymmetry": 0.33, "isotope": "14N", "quadrupole_coupling_size_MHz": 0.257, "highest_NQR_line_MHz": 0.213}, "N3": {"Vzz_1e21_V_per_m2": 1.86, "asymmetry": 0.11, "isotope": "14N", "quadrupole_coupling_size_MHz": 0.919, "highest_NQR_line_MHz": 0.714}}}, "ground_state": {"method": "r²SCAN", "program": "dft", "energy_above_hull_meV_per_atom": 86, "magnetic_order": "antiferromagnetic"}, "notes_on_the_results": {"notes": ["By Löwdin's projections, Mn's d orbitals hold 5.50 electrons, and dxy + dx²−y² − (dxz + dyz)/2 − dz² is −0.15, with z along the axis of Vzz. These counts move charge from anions to cations, so they compare only between sites with like neighbours, and to about 0.03 electron. A positive imbalance makes Vzz more positive, but uneven p orbitals, which aren't counted, often outweigh it.", "The remaining notes are on the crystal's structure and ground state.", "Calculated moments can open a gap as narrow as this crystal's in one that is really a metal, as r²SCAN's do in TaSe₂, though a real gap may also be wider."]}, "run_times": {"this_property": ["r²SCAN single point with electric field gradients (12 atoms, 210 k-points, spin-polarised): 30 s on 16 vCPUs (AMD EPYC).", "r²SCAN single point (12 atoms, 210 k-points, spin-polarised): 37 s on 16 vCPUs (AMD EPYC).", "Together these used 18 vCPU-minutes."]}}